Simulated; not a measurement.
{"formula": "HfNi2", "space_group": "Fd-3m", "property": "shifts of the vibrations at Γ with pressure", "method": {"name": "harmonic modes at Γ, from force constants by perturbation theory in r²SCAN, in cells with 2% less and more volume, with the shape and atoms relaxed", "program": "The DFT code, with our own scripts for the modes and their slopes", "known_error": "In our only test on a metal, Sb, the slope was nearly twice the measured one, while in 14 insulators without moments, half of 62 measured slopes, all under 10 cm⁻¹ per GPa, were met within 0.4."}, "notes": ["A Grüneisen parameter is −d ln ν/d ln V, and a slope is that times the frequency over the bulk modulus, both at zero pressure and 0 K.", "In our tests, two codes' Grüneisen parameters differed by up to 0.15 for lines above 170 cm⁻¹, and mostly by up to 0.4 for those from 90 to 150, and none under 90 was compared. For a line near 90 cm⁻¹ that pressure softens fast, they were −5.9 and −4.4.", "In our tests on 20 non-magnetic metals in r²SCAN, 1.5 times the k-points along each axis changed the highest line's Grüneisen parameter by 3% or less in 18, and by 10 and 14% in the other two.", "The k-points can move a metal's low modes far: in our tests a denser mesh raised one by half in one metal, and made a large imaginary one real in another.", "The values leave out spin–orbit coupling."], "caution": "Some of these results are doubtful; see the notes after them.", "values": {"highest_mode_slope_cm-1_per_GPa": 3.8, "highest_mode_gruneisen_parameter": 2.07, "least_gruneisen_parameter_of_modes_from_50_cm-1": 1.2, "modes": [{"frequency_cm-1": 93, "symmetry": "T1u", "allowed_in": "infrared", "gruneisen_parameter": 3.6, "slope_cm-1_per_GPa": 1.7, "kinetic_energy_and_motion": "Ni 61%, Hf 39%"}, {"frequency_cm-1": 108, "symmetry": "T2u", "allowed_in": "neither Raman nor infrared", "gruneisen_parameter": 1.8, "slope_cm-1_per_GPa": 1.0, "kinetic_energy_and_motion": "Ni 100%"}, {"frequency_cm-1": 131, "symmetry": "T2g", "allowed_in": "Raman", "gruneisen_parameter": 1.2, "slope_cm-1_per_GPa": 0.8, "kinetic_energy_and_motion": "Hf 100%"}, {"frequency_cm-1": 237, "symmetry": "Eu", "allowed_in": "neither Raman nor infrared", "gruneisen_parameter": 1.91, "slope_cm-1_per_GPa": 2.3, "kinetic_energy_and_motion": "Ni 100%"}, {"frequency_cm-1": 271, "symmetry": "T1u", "allowed_in": "infrared", "gruneisen_parameter": 2.0, "slope_cm-1_per_GPa": 2.8, "kinetic_energy_and_motion": "Ni 100%"}, {"frequency_cm-1": 354, "symmetry": "A2u", "allowed_in": "neither Raman nor infrared", "gruneisen_parameter": 2.07, "slope_cm-1_per_GPa": 3.8, "kinetic_energy_and_motion": "Ni 100%"}], "bulk_modulus_GPa": 194}, "structure": {"origin_choice": 2, "cell": {"a": 6.865}, "sites": [["Hf", "8a", 0.125, 0.125, 0.125], ["Ni", "16d", 0.5, 0.5, 0.5]], "relaxed_in": "r²SCAN", "starting_structure": "a calculated one from the Materials Project"}, "ground_state": {"method": "r²SCAN", "program": "dft", "energy_above_hull_meV_per_atom": 42, "magnetic_order": "none"}, "notes_on_the_results": {"notes": ["If it's really a metal, free electrons largely hide the infrared lines.", "A separate calculation of its harmonic spectrum, by frozen waves, found no imaginary mode at its own wavevectors."]}, "run_times": {"this_property": ["r²SCAN relaxation in a fixed cell, 3 runs (6 atoms, 10×10×10 k-mesh, 1 step): 10 to 17 s each on 4 vCPUs (Intel Xeon), summing to 44 s.", "r²SCAN DFPT Γ-point phonons with their ground state, 3 runs (6 atoms, 10×10×10 k-mesh): 93 s to 4.9 min each on 16 vCPUs, summing to 8.2 min.", "Together these used 2.2 vCPU-hours."]}}